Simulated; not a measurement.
{"formula": "CaBi2", "space_group": "Cmcm", "property": "plasma frequency and Fermi velocity", "method": {"name": "r²SCAN+rVV10", "program": "The DFT code and BoltzTraP2 26.3.1", "known_error": "In our tests on 28 metals, its plasma frequencies missed the measured ones by 13% in the median and were mostly too high, most of all in the magnets Fe and FeSn, at 1.7 and 2.6 times the measured."}, "caution": "Some of these results are doubtful; see the notes after them.", "structure": {"cell": {"a": 4.733, "b": 17.195, "c": 4.504}, "sites": [["Ca", "4c", 0, 0.1003, 0.25], ["Bi", "4c", 0, 0.4359, 0.25], ["Bi", "4c", 0, 0.7418, 0.25]], "relaxed_in": "r²SCAN+rVV10", "starting_structure": "a measured one from the Crystallography Open Database"}, "values": {"plasma_frequency_eV": null, "rms_fermi_velocity_1e5_m_per_s": null, "resistivity_times_mean_free_path_1e-16_ohm_m2": null}, "ground_state": {"method": "r²SCAN+rVV10", "program": "dft", "energy_above_hull_meV_per_atom": 0, "magnetic_order": "none"}, "notes_on_the_results": {"notes": ["BoltzTraP2 interpolated the bands from 1368 irreducible k-points. The sums over the Fermi surface are at 300 K, without spin–orbit coupling. The plasma frequency is Drude's, unscreened. All electrons are taken to have one mean free path λ, which isn't calculated. Correlations that make electrons heavier are left out. The figures below failed a check, so they are only a guide, and aren't given as values.", "The plasma frequency is 5.85 eV along a, 5.67 along c and 1.86 along b, with a root mean square of 4.83. The root-mean-square velocity is 9.57 × 10⁵ m/s.", "The resistivity times λ is 16.0 × 10⁻¹⁶ Ω m² along c, 17.7 along a and 84.8 along b, with a harmonic mean of 22.9.", "These figures aren't quite converged: between the two densest k-meshes that were used, the lowest, the middle and the highest plasma frequency differ by 0.01, 0.30 and 0.10 eV, and their root mean square by 3%.", "These figures fail our check of the slopes at some points, where the interpolated ones are about 9% too shallow.", "The remaining notes are on the crystal's structure and ground state.", "Learned potentials relaxed some other structures of this formula and put them higher, and DFT didn't calculate them, so one may still be lower."]}, "run_times": {"this_property": ["r²SCAN+rVV10 single point with band energies (6 atoms, 280 k-points, bands at 84 k-points): 16 s on 4 vCPUs (Intel Xeon).", "r²SCAN+rVV10 single point with band energies, 6 runs (6 atoms, 280 k-points): from 7 s (bands at 320 k-points) to 32 s (bands at 1,368 k-points) on 16 vCPUs, summing to 86 s.", "BoltzTraP2, band interpolation and Boltzmann transport, 4 runs (6 atoms, 5 bands): from 7 s (84 irreducible k-points) to 13 s (1,368 irreducible k-points) on 4 vCPUs (Intel Xeon), summing to 37 s.", "Together these used 26 vCPU-minutes."]}}